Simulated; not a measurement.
{"material": "amorphous Sb₁₉Ge₁₈Se₄₅Te₁₈", "nominal_atomic_percent": {"Ge": 18.0, "Sb": 19.0, "Se": 45.0, "Te": 18.0}, "how_its_cells_were_made": "A learned potential (a NEP) cooled 6 melts of about 100 atoms (starting temperature 1200 K) at 0.7 K/ps, under 0.3 GPa, and another, PET-MAD, annealed them. VASP, in r²SCAN+rVV10 without spin, then relaxed each glass's atoms and volume at 0 K. The melts were cooled under a load, which was chosen to bring six trial glasses near their measured densities. So fast a quench leaves more disorder than a real glass has, and the composition may really crystallise or unmix.", "cell": "Number 3 of 6. One cell's values scatter about the glass's.", "atoms_in_the_cell": {"Ge": 18, "Sb": 18, "Se": 44, "Te": 18}, "structure": {"method": "A learned potential's quench, last relaxed in r²SCAN+rVV10 by our DFT code.", "cubic_cell_side_angstrom": 14.629, "positions_angstrom": {"Ge": [[12.18, 11.57, 0.34], [11.7, 12.27, 11.15], [6.5, 10.89, 4.49], [11.75, 5.17, 13.09], [3.55, 13.04, 8.91], [7.68, 9.11, 5.88], [5.94, 4.57, 3.98], [11.28, 7.5, 6.89], [3.15, 2.63, 4.46], [14.27, 8.25, 4.97], [0.56, 10.85, 2.49], [0.46, 12.54, 10.16], [8.49, 4.23, 13.77], [5.83, 7.77, 3.28], [2.16, 13.85, 3.14], [5.18, 11.91, 7.55], [6.61, 0.15, 9.33], [2.72, 3.27, 13.35]], "Sb": [[12.37, 0.36, 8.76], [3.06, 5.76, 9.3], [5.85, 5.57, 12.19], [5.73, 8.99, 14.61], [1.07, 5.22, 6.21], [2.08, 0.07, 14.13], [8.85, 6.67, 9.4], [11.4, 10.71, 4.31], [11.92, 1.05, 2.33], [5.76, 8.99, 9.62], [13.5, 2.88, 5.23], [9.3, 3.05, 4.49], [0.21, 2.97, 9.72], [8.46, 13.71, 4.99], [6.52, 11.93, 11.7], [0.61, 5.94, 12.97], [9.35, 10.32, 14.06], [13.42, 9.04, 12.04]], "Se": [[14.43, 8.61, 2.61], [5.31, 12.77, 5.34], [11.62, 9.27, 0.35], [12.8, 6.39, 5.16], [4.68, 9.63, 7.29], [2.71, 5.36, 14.45], [6.23, 6.44, 9.0], [6.49, 7.09, 5.48], [4.7, 9.84, 3.37], [10.49, 14.19, 10.48], [12.96, 11.56, 9.25], [6.3, 11.56, 14.33], [9.31, 0.75, 3.05], [3.78, 12.94, 1.58], [4.44, 6.11, 2.54], [7.96, 4.23, 11.4], [9.92, 6.07, 14.29], [13.11, 0.43, 4.59], [2.73, 0.37, 5.14], [14.1, 0.28, 10.64], [4.15, 1.65, 14.26], [7.59, 8.28, 1.68], [10.12, 12.71, 0.24], [9.72, 5.52, 7.29], [0.52, 5.63, 8.98], [5.01, 2.41, 3.04], [4.36, 0.64, 8.68], [8.18, 4.51, 2.78], [0.64, 2.16, 13.26], [10.03, 10.59, 11.51], [0.88, 0.63, 1.75], [8.17, 11.89, 3.11], [13.51, 5.07, 0.05], [11.78, 3.51, 2.85], [13.32, 10.14, 6.03], [6.32, 4.63, 14.59], [13.35, 12.36, 2.22], [1.47, 12.7, 7.92], [9.66, 2.25, 14.27], [0.56, 8.4, 13.83], [1.36, 11.96, 4.39], [12.49, 6.54, 11.29], [1.79, 7.68, 5.79], [7.25, 12.55, 8.59]], "Te": [[13.67, 12.31, 12.99], [9.85, 8.28, 4.65], [8.11, 1.97, 8.27], [3.66, 12.05, 11.32], [3.75, 4.21, 6.48], [10.57, 12.41, 6.36], [3.66, 3.45, 10.87], [8.59, 9.43, 8.33], [3.04, 8.06, 11.08], [11.07, 2.78, 12.11], [2.32, 11.05, 0.55], [6.75, 2.03, 5.8], [1.01, 3.8, 3.44], [7.34, 8.17, 12.43], [7.01, 0.08, 11.89], [12.1, 3.24, 9.08], [0.71, 1.7, 7.27], [0.79, 9.27, 9.95]]}}, "density": {"method": "The volume that VASP's r²SCAN+rVV10 gave after the learned potential's quench.", "known_error": "It was about 4% under the measured density in 32 chalcogenide glasses and films.", "g_per_cm3": 4.92}, "thermal_conductivity": {"method": "Calculated by the harmonic theory of Allen and Feldman, in r²SCAN+rVV10 without spin, by our plane-wave PAW DFT code. That relaxed the cell's atoms again at its volume, to 0.003 eV/Å, and found its force constants by perturbation theory, at 300 eV and Γ. They were interpolated to 4×4×4 wavevectors, with the long-ranged forces of the Born charges. A mode's diffusivity sums its couplings to the others by the heat flux, and we gave that sum's delta function a Gaussian's standard deviation of 0.35 meV, which is four spacings of the lower half of the modes. The modes have Bose–Einstein statistics, and the structure is frozen at every temperature. Anharmonicity, the long free paths of sound waves, any electrons' heat and a film's interfaces are left out.", "known_error": "It usually reads low, and it failed its check on changes. For about 35 chalcogenide glasses and films at room temperature, it gave a median of about 0.75 of the measured value, and 0.6 to 1.15 for eight in ten. Most bulk selenides read about 0.7, as did Ge₂Sb₂Te₅, the best-measured film, while one laboratory's films and two Te-rich glasses mostly read high. It followed the changes among bulk Ge–Ga–Se glasses, but among like tellurides it did worse than assuming none. Other temperatures are unchecked, and many such glasses soften or crystallise below 600 K.", "at_300_k_w_per_m_k": 0.138, "along_x_y_and_z_at_300_k_w_per_m_k": [0.138, 0.153, 0.123], "by_temperature_w_per_m_k": {"100 K": 0.127, "150 K": 0.133, "200 K": 0.136, "250 K": 0.137, "300 K": 0.138, "400 K": 0.138, "500 K": 0.139, "600 K": 0.139}}, "dielectric_response": {"method": "Perturbation theory in r²SCAN+rVV10 by our DFT code, on one shifted k-point, with the ions' part from the harmonic modes at Γ. One soft mode can dominate that part in a cell.", "known_error": "These weren't checked against measurements, and defect levels in a quenched cell's gap can inflate them. In 99 chalcogenide cells the electronic constant was a median 6% above that of a method in VASP, and the static one 9%. In this cell, the program warned that the k-points may be too few for this response.", "electronic_dielectric_constant": 9.63, "static_dielectric_constant": 19.2, "mean_born_charges_e": {"Ge": 2.3, "Sb": 2.91, "Se": -1.7, "Te": -1.05}}, "run_times": ["r²SCAN+rVV10 relaxation, perturbation theory with a field and Allen–Feldman sums in our DFT code (98 atoms): 1,444 s on 16 vCPUs (AMD EPYC)."]}